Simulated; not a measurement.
{"formula": "SrLaGa4", "space_group": "P6/mmm", "property": "relaxed structure and formation energy", "method": {"name": "r²SCAN", "program": "dft", "known_error": "On alloys and other crystals with few anions or none in our tests, it missed measured formation enthalpies by 0.05 eV per atom and volumes by 1.5% on average. Its competing phases and elements may have used any of our builds. Put on one zero, their energies agreed within 0.13 meV per atom in nine of ten, but about one magnetic run in fifty ended in another state."}, "notes": ["A learned potential took the relaxation's first steps, and DFT finished it. No distortion of lower symmetry was looked for, except any that an order of spins or orbitals brings, so the crystal may be unstable against one.", "The hull is built from a list of measured and predicted phases of these elements, in the same method. Most of those were relaxed by a learned potential and then loosely by DFT, which in a few left the potential's cell as it was.", "The states at the Fermi level are averaged over about 0.1 eV."], "values": {"formation_energy_eV_per_atom": -0.718, "energy_above_hull_meV_per_atom": 0, "cohesive_energy_eV_per_atom": 3.56, "band_gap_eV": 0.0, "states_at_fermi_level_per_eV_per_atom": 0.27, "unenhanced_sommerfeld_coefficient_mJ_per_K2_per_mol_of_atoms": 0.64, "density_g_per_cm3": 5.64, "volume_Å3_per_atom": 24.78, "magnetic_order": "none", "dimensions_of_bonding": 3, "is_polar": false, "nearest_neighbours_Å": {"Ga–Ga": 2.49, "La–Ga": 3.31, "Sr–Ga": 3.48}, "neighbours": {"Sr": "12 Ga at 3.48 Å", "La": "12 Ga at 3.31 Å", "Ga": "3 Ga at 2.49 Å, 3 La at 3.31 Å and 3 Sr at 3.48 Å"}, "lowest_mixture_of_other_formulas": [{"formula": "LaGa2", "space_group": "P6/mmm", "share_of_atoms": 0.5, "formation_energy_eV_per_atom": -0.819, "structure_is_from": "the Materials Project"}, {"formula": "SrGa2", "space_group": "P6/mmm", "share_of_atoms": 0.5, "formation_energy_eV_per_atom": -0.602, "structure_is_from": "the Materials Project"}], "energy_above_that_mixture_meV_per_atom": -7}, "structure": {"cell": {"a": 4.315, "c": 9.22}, "sites": [["Sr", "1a", 0, 0, 0], ["La", "1b", 0, 0, 0.5], ["Ga", "4h", "1/3", "2/3", 0.2634]], "relaxed_in": "r²SCAN", "before_relaxation": {"source": "a calculated one, made by putting other elements into a structure from the Materials Project or the Crystallography Open Database and relaxing it with the learned potential PET-OMat", "space_group": "P6/mmm", "cell": {"a": 4.348, "c": 9.274}, "sites": [["Sr", "1a", 0, 0, 0], ["La", "1b", 0, 0, 0.5], ["Ga", "4h", "1/3", "2/3", 0.2651]]}}, "notes_on_the_results": {"notes": ["The formation energy is relative to fcc Sr (ferromagnetic in r²SCAN, unlike the real metal; the moments lower that metal by about 8 meV per Sr atom), double hcp La and α-Ga.", "Another structure of this formula, one from Alexandria in space group Immm, lies 20 meV per atom above the crystal.", "No lower state came from starting with parallel or opposed spins."]}, "run_times": {"relaxation_and_ground_state": ["The learned potential PET-MAD, first guess at the structure, which DFT may not use (6 atoms): 10 s on 4 vCPUs (Intel Xeon).", "r²SCAN single point, 8 runs: from 7 s (6 atoms, 256 k-points, light settings) to 22 s (12 atoms, 128 k-points, spin-polarised, light settings) on 4 vCPUs (AMD EPYC), summing to 1.7 min.", "r²SCAN relaxation (6 atoms, 324 k-points, 5 steps): 12 s on 4 vCPUs (AMD EPYC).", "r²SCAN relaxation (6 atoms, 864 k-points, 4 steps): 7 s on 16 vCPUs (AMD EPYC).", "r²SCAN single point with band energies (6 atoms, 405 k-points, bands at 128 k-points): 12 s on 4 vCPUs (AMD EPYC).", "Together these used 11 vCPU-minutes."]}}